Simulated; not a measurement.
{"material": "Ni₃B on InAlP₂(001)", "family": "metallic compounds on III–V and II–VI semiconductors", "design": {"semiconductor": "InAlP2", "face": "(001)", "contact": "Ni3B"}, "name": "Ni₃B on InAlP₂(001)", "semiconductor": "InAlP2", "semiconductor_face": "(001)", "contact": "Ni3B", "contact_structure": "relaxed from COD 8102955", "contact_space_group": "Pnma", "spin": "none, so any magnetic order is left out", "terminating_element": null, "segregated_element": null, "method": "Periodic cells of alternating semiconductor and contact, each with two interfaces and its own orientation of the contact, which takes the strain. The learned potential PET-MAD chose each cell's endings and arrangement. Our DFT code then relaxed all but the semiconductor's middle in r²SCAN (PAW, 480 eV). A barrier joins r²SCAN's Fermi level to the bulk's HSE06 band edges through the electrostatic potential in that middle, with spin–orbit coupling in the valence edge. It and the interface energy are means of the cell's two interfaces. The interface energy is against the bulk semiconductor and the strained contact, whose strain energy is the learned potential's, at the chemical potentials given, which are in the middle of any range that is left free, and against the pure element for any added atoms. That with no reservoir has each cell at the potentials that favour it least, of those that the two crystals allow with the difference between the two mixed elements held as given. A relaxation has settled once its forces are under 0.12 eV/Å and the next step promises under 0.03 eV, or once they are under 0.35 eV/Å and two steps have gained under 0.03 eV.", "check_against_measurements": {"summary": "This method failed its comparison with measurements on such contacts. Against 47 published barriers of cleanly laid contacts on III–V crystals, nearly all pure metals and two on an antimony-covered face, it was 0.30 eV off (root mean square), and 0.19 eV too low on average. The difference between two contacts on one crystal was 0.22 eV off, which is worse than the 0.17 eV of predicting none, though the difference between two semiconductors under one metal did beat that. These compounds, the ordered alloys and interface energies are unchecked. So these values are this method's, and aren't known to be a real contact's.", "properties": {}}, "notes": ["every interface is clean and at 0 K; the search lets the outer 3 to 4 Å of each crystal mix, which for a reactive metal can take up most or all of the contact, as that may be only 11 Å thick", "the search is short and can miss the lowest arrangement, and the barriers have no image lowering or band bending", "the k-mesh is shifted to leave out the zone's centre, so states at a band's very edge aren't sampled; a negative barrier means that the Fermi level lies in the band, and its size is rough", "VASP supplied the band edges' small steps from the k-mesh to the true extrema, and the spin–orbit shift", "the two mixed elements' chemical potentials differ as the energies of formation of InP and AlP do, or as nearly as the contact allows", "InAlP₂ is an ordered crystal, which stands for the alloy with equal parts"], "caution": "Some of these results are doubtful; see the notes after them.", "electron_barrier_eV": 1.11, "hole_barrier_eV": 1.12, "hse06_band_gap_eV": 2.23, "interface_energy_J_per_m2": 0.54, "interface_energy_with_no_reservoir_J_per_m2": 0.95, "values_are": "means over the cells", "cells_without_a_result": 0, "barrier_standard_error_eV": 0.1, "barrier_standard_error_is": "from the 0.14 eV by which such a contact's cells usually scatter", "chemical_potentials_against_the_elements_eV": {"In": -0.36, "Al": -1.1, "P": -0.36, "Ni": -0.16, "B": -0.48}, "cells": [{"contact_face": "(111)", "contact_strains_percent": [3.6, -5.8], "area_angstrom2": 96.6, "formula": "Al24B32In24Ni111P55", "electron_barrier_eV": 1.06, "hole_barrier_eV": 1.17, "interface_energy_J_per_m2": 0.55, "rough_electron_barriers_at_the_semiconductors_upper_and_lower_faces_from_the_field_in_its_middle_eV": [1.12, 1.01], "k_mesh": [4, 2, 1], "largest_force_eV_per_angstrom": 0.042, "relaxation_settled": true, "thickest_mixed_layer_angstrom": 2.4, "contact_atoms": 143, "contact_atoms_over_3.6_angstrom_from_the_semiconductors": 80, "structure_from_the_learned_potential": {"lattice_angstrom": [[-8.024, 0.0, 0.0], [-4.012, -12.035, 0.0], [-0.857, 1.929, 37.441]], "species": ["Ni", "B", "Ni", "B", "Ni", "Ni", "Ni", "Ni", "B", "B", "B", "B", "Ni", "Ni", "Ni", "Ni", "B", "Ni", "B", "Ni", "B", "Ni", "Ni", "Ni", "Ni", "Ni", "Ni", "Ni", "Ni", "Ni", "Ni", "Ni", "Ni", "P", "Ni", "Ni", "P", "P", "P", "P", "P", "P", "In", "In", "In", "In", "In", "In", "P", "P", "P", "P", "P", "P", "Al", "Al", "Al", "Al", "Al", "Al", "P", "P", "P", "P", "P", "P", "In", "In", "In", "In", "In", "In", "P", "P", "P", "P", "P", "P", "Al", "Al", "Al", "Al", "Al", "Al", "P", "P", "P", "P", "P", "P", "In", "In", "In", "In", "In", "In", "P", "P", "P", "P", "P", "P", "Al", "Al", "Al", "Al", "Al", "Al", "P", "P", "P", "P", "P", "P", "In", "In", "In", "In", "In", "In", "P", "P", "P", "P", "P", "P", "Al", "Al", "Al", "Al", "Ni", "Al", "Ni", "Al", "P", "P", "P", "P", "Ni", "Ni", "Ni", "Ni", "P", "Ni", "Ni", "Ni", "Ni", "Ni", "P", "Ni", "Ni", "Ni", "Ni", "B", "Ni", "Ni", "Ni", "B", "Ni", "B", "Ni", "B", "B", "Ni", "Ni", "Ni", "Ni", "B", "Ni", "B", "Ni", "Ni", "Ni", "Ni", "Ni", "Ni", "Ni", "Ni", "Ni", "Ni", "Ni", "Ni", "Ni", "Ni", "B", "B", "Ni", "Ni", "Ni", "Ni", "B", "B", "B", "B", "Ni", "Ni", "Ni", "Ni", "B", "B", "Ni", "Ni", "Ni", "Ni", "Ni", "Ni", "Ni", "Ni", "Ni", "Ni", "Ni", "Ni", "Ni", "Ni", "Ni", "Ni", "B", "B", "Ni", "Ni", "Ni", "Ni", "B", "B", "B", "B", "Ni", "Ni", "Ni", "Ni", "B", "B", "Ni", "Ni", "Ni", "Ni", "Ni", "Ni", "Ni", "Ni", "Ni", "Ni", "Ni", "Ni", "Ni", "Ni"], "cartesian_positions_angstrom": [[-4.618, -2.041, -15.172], [-4.981, -8.488, -15.248], [-10.681, -8.034, -15.181], [-6.905, -2.564, -15.094], [-8.624, -9.219, -14.826], [-0.578, -1.538, -14.79], [-6.664, -7.563, -14.808], [-2.486, -3.229, -14.721], [-11.725, -11.814, -14.687], [-5.616, -5.803, -14.609], [-8.814, -7.308, -14.471], [-2.913, -1.349, -14.276], [-4.042, -9.916, -14.29], [-7.837, -5.621, -14.276], [-5.881, -11.678, -14.156], [-5.91, -3.921, -14.053], [-7.618, -10.594, -14.001], [-9.936, -11.205, -13.93], [-1.699, -4.75, -13.831], [-3.811, -5.116, -13.714], [-10.295, -9.248, -13.69], [-4.531, -7.449, -13.584], [-6.344, -1.521, -13.469], [-8.24, -3.412, -13.321], [-6.216, -9.479, -13.11], [-10.067, -6.628, -13.087], [-4.088, -2.557, -12.906], [-3.903, -0.144, -12.836], [-11.932, -11.843, -12.555], [-7.826, -7.534, -12.55], [-1.831, -1.563, -12.432], [-6.017, -5.804, -12.409], [-8.829, -9.813, -12.324], [-8.234, -5.277, -12.157], [-3.327, -8.912, -12.076], [-2.264, -4.216, -11.884], [-5.992, -11.449, -11.884], [-7.761, -1.925, -11.89], [-4.532, -4.287, -11.825], [-9.798, -11.895, -11.737], [-5.582, -7.937, -11.678], [-9.606, -7.912, -11.282], [-2.056, -2.427, -9.988], [-6.054, -1.912, -9.884], [-6.036, -9.853, -9.859], [-5.94, -5.921, -9.842], [-2.015, -5.76, -9.82], [-10.064, -10.058, -9.823], [-4.005, -2.02, -8.356], [-7.97, -5.962, -8.305], [-8.112, -2.017, -8.296], [-8.033, -10.016, -8.288], [-4.034, -10.055, -8.272], [-3.985, -6.023, -8.24], [-4.012, -0.019, -7.017], [-8.007, -7.985, -7.011], [-7.997, -3.978, -6.974], [-0.041, -0.043, -6.989], [-4.016, -3.993, -6.98], [-3.989, -8.037, -6.975], [-10.004, -8.02, -5.702], [-1.999, -4.011, -5.701], [-6.006, -8.026, -5.704], [-6.004, -4.004, -5.679], [-10.04, -12.04, -5.722], [-6.043, -12.039, -5.693], [-10.03, -10.03, -4.14], [-2.006, -6.018, -4.14], [-6.018, -10.03, -4.14], [-6.018, -6.018, -4.14], [-6.018, -2.006, -4.14], [-2.006, -2.006, -4.14], [-8.024, -10.03, -2.588], [-8.024, -6.018, -2.588], [-4.012, -10.03, -2.588], [-4.012, -6.018, -2.588], [-4.012, -2.006, -2.588], [-8.024, -2.006, -2.588], [-8.024, -8.024, -1.294], [-8.024, -4.012, -1.294], [-4.012, -8.024, -1.294], [-4.012, -4.012, -1.294], [-8.024, -12.035, -1.294], [0.0, 0.0, -1.294], [-10.03, -8.024, 0.0], [-2.006, -4.012, 0.0], [-6.018, -8.024, 0.0], [-6.018, -4.012, 0.0], [-10.03, -12.035, 0.0], [-6.018, -12.035, 0.0], [-10.03, -10.03, 1.552], [-2.006, -6.018, 1.552], [-6.018, -10.03, 1.552], [-6.018, -6.018, 1.552], [-6.018, -2.006, 1.552], [-2.006, -2.006, 1.552], [-8.024, -10.03, 3.104], [-8.024, -6.018, 3.104], [-4.012, -10.03, 3.104], [-4.012, -6.018, 3.104], [-4.012, -2.006, 3.104], [-8.024, -2.006, 3.104], [-8.024, -8.024, 4.398], [-8.024, -4.012, 4.398], [-4.012, -8.024, 4.398], [-4.012, -4.012, 4.398], [-8.024, -12.035, 4.398], [0.0, 0.0, 4.398], [-10.034, -7.973, 5.654], [-2.001, -4.046, 5.716], [-6.026, -7.94, 5.686], [-6.015, -4.062, 5.788], [-10.026, -12.089, 5.676], [-6.015, -12.053, 5.665], [-10.083, -10.016, 7.101], [-6.063, -9.995, 7.12], [-1.976, -2.013, 7.237], [-2.039, -6.034, 7.309], [-5.926, -2.017, 7.317], [-6.036, -6.056, 7.437], [-8.083, -10.158, 8.588], [-4.058, -9.861, 8.616], [-7.996, -1.898, 8.804], [-8.13, -6.362, 8.922], [-3.971, -6.099, 8.963], [-3.862, -2.158, 8.955], [-4.073, -11.835, 9.842], [-4.118, -0.003, 9.985], [-8.363, -8.454, 10.184], [-3.888, -8.152, 10.256], [-2.041, -1.444, 10.405], [-3.776, -4.21, 10.412], [-7.807, -2.573, 10.837], [-8.228, -5.009, 10.858], [-6.112, -11.357, 11.244], [-10.122, -11.689, 11.336], [-5.885, -3.513, 11.445], [-6.098, -7.783, 11.554], [-10.172, -9.481, 11.957], [-6.142, -5.58, 12.075], [-3.651, -2.578, 12.215], [-4.085, -11.288, 12.2], [-1.416, -2.407, 12.299], [-2.155, -4.551, 12.307], [-8.095, -10.987, 12.31], [-7.994, -8.444, 12.439], [-5.944, -1.62, 12.49], [-4.094, -8.075, 12.576], [-2.432, -6.708, 12.693], [-5.887, -9.803, 12.906], [-7.694, -3.736, 12.955], [-2.279, -0.472, 13.098], [-8.359, -6.12, 13.086], [-4.395, -0.722, 13.35], [-4.156, -5.658, 13.511], [-10.113, -11.541, 13.616], [-8.052, -1.334, 13.712], [-9.096, -9.849, 13.698], [-6.181, -7.324, 13.742], [-3.388, -3.892, 13.829], [-5.456, -3.696, 13.909], [-6.596, -5.423, 14.035], [-4.67, -11.556, 14.159], [-3.631, -9.815, 14.205], [-9.717, -8.038, 14.162], [-3.631, -2.017, 14.524], [-1.571, -3.19, 14.486], [-5.252, -8.802, 14.61], [-7.535, -9.174, 14.704], [-7.089, -2.784, 14.682], [-7.972, -11.566, 14.917], [-2.054, -5.6, 14.872], [-5.839, -1.34, 15.09], [-3.904, -7.43, 15.097], [-5.725, -10.499, 15.429], [-7.776, -4.503, 15.304], [-1.795, -0.795, 15.529], [-7.901, -6.853, 15.48], [-9.71, -9.964, 15.658], [-3.7, -4.003, 15.766], [-11.513, -11.766, 15.847], [-5.547, -5.73, 15.745], [-8.028, -2.116, 16.254], [-6.016, -8.08, 16.304], [-2.355, -2.564, 16.272], [-8.376, -8.6, 16.389], [-4.006, -1.568, 16.775], [-10.037, -7.598, 16.593], [-5.935, -3.308, 16.534], [-3.904, -9.344, 16.657], [-7.031, -11.872, 16.746], [-9.098, -5.835, 16.666], [-6.239, -1.452, 17.099], [-4.24, -7.475, 17.096], [-7.379, -10.015, 17.246], [-1.4, -3.978, 17.171], [-9.31, -11.728, 17.187], [-3.293, -5.754, 17.213], [-10.992, -10.774, 17.554], [-4.977, -4.735, 17.443], [-5.27, -11.239, 17.637], [-7.31, -5.211, 17.539], [-1.78, -1.581, 17.986], [-7.783, -7.576, 18.01], [-3.605, -3.41, 18.158], [-9.625, -9.406, 18.1], [-7.443, -0.499, 18.332], [-5.452, -6.475, 18.282], [-7.572, -2.852, 18.48], [-5.581, -8.843, 18.544], [-7.446, -11.974, 18.744], [-9.434, -5.937, 18.675], [-5.264, -1.774, 18.905], [-3.233, -7.759, 18.85], [-5.755, -4.162, 19.197], [-3.743, -10.134, 19.267], [-8.058, -4.592, 19.297], [-6.094, -10.601, 19.317], [-1.7, -3.573, 19.628], [-7.774, -9.639, 19.666], [-3.632, -5.323, 19.654], [-9.672, -11.355, 19.644], [-0.71, -1.856, 19.721], [-6.805, -7.921, 19.782], [-4.066, -3.465, 20.14], [-10.001, -9.486, 20.105], [-5.125, -12.027, 20.185], [-7.118, -6.03, 20.191], [-3.051, -1.75, 20.233], [-9.044, -7.745, 20.188], [-4.701, -0.736, 20.543], [-2.689, -6.754, 20.518], [-7.016, -1.193, 20.609], [-5.028, -7.215, 20.538], [-7.486, -3.572, 20.975], [-5.549, -9.592, 20.994], [-9.344, -5.391, 21.049], [-7.34, -11.429, 21.174], [-5.182, -2.461, 21.43], [-3.204, -8.506, 21.284], [-5.335, -4.798, 21.476], [-11.357, -10.874, 21.524], [-1.146, -1.922, 21.69], [-7.201, -7.944, 21.787], [-2.954, -3.758, 21.897], [-8.993, -9.792, 21.883]]}, "structure_relaxed_in_r2scan": {"lattice_angstrom": [[-8.024, 0.0, 0.0], [-4.012, -12.035, 0.0], [-0.879, 1.916, 37.427]], "species": ["Ni", "B", "Ni", "B", "Ni", "Ni", "Ni", "Ni", "B", "B", "B", "B", "Ni", "Ni", "Ni", "Ni", "B", "Ni", "B", "Ni", "B", "Ni", "Ni", "Ni", "Ni", "Ni", "Ni", "Ni", "Ni", "Ni", "Ni", "Ni", "Ni", "P", "Ni", "Ni", "P", "P", "P", "P", "P", "P", "In", "In", "In", "In", "In", "In", "P", "P", "P", "P", "P", "P", "Al", "Al", "Al", "Al", "Al", "Al", "P", "P", "P", "P", "P", "P", "In", "In", "In", "In", "In", "In", "P", "P", "P", "P", "P", "P", "Al", "Al", "Al", "Al", "Al", "Al", "P", "P", "P", "P", "P", "P", "In", "In", "In", "In", "In", "In", "P", "P", "P", "P", "P", "P", "Al", "Al", "Al", "Al", "Al", "Al", "P", "P", "P", "P", "P", "P", "In", "In", "In", "In", "In", "In", "P", "P", "P", "P", "P", "P", "Al", "Al", "Al", "Al", "Ni", "Al", "Ni", "Al", "P", "P", "P", "P", "Ni", "Ni", "Ni", "Ni", "P", "Ni", "Ni", "Ni", "Ni", "Ni", "P", "Ni", "Ni", "Ni", "Ni", "B", "Ni", "Ni", "Ni", "B", "Ni", "B", "Ni", "B", "B", "Ni", "Ni", "Ni", "Ni", "B", "Ni", "B", "Ni", "Ni", "Ni", "Ni", "Ni", "Ni", "Ni", "Ni", "Ni", "Ni", "Ni", "Ni", "Ni", "Ni", "B", "B", "Ni", "Ni", "Ni", "Ni", "B", "B", "B", "B", "Ni", "Ni", "Ni", "Ni", "B", "B", "Ni", "Ni", "Ni", "Ni", "Ni", "Ni", "Ni", "Ni", "Ni", "Ni", "Ni", "Ni", "Ni", "Ni", "Ni", "Ni", "B", "B", "Ni", "Ni", "Ni", "Ni", "B", "B", "B", "B", "Ni", "Ni", "Ni", "Ni", "B", "B", "Ni", "Ni", "Ni", "Ni", "Ni", "Ni", "Ni", "Ni", "Ni", "Ni", "Ni", "Ni", "Ni", "Ni"], "cartesian_positions_angstrom": [[-4.619, -2.056, -15.18], [-4.97, -8.497, -15.229], [-10.662, -8.044, -15.167], [-6.915, -2.568, -15.09], [-8.614, -9.24, -14.87], [-0.586, -1.536, -14.786], [-6.644, -7.566, -14.769], [-2.493, -3.228, -14.738], [-11.7, -11.829, -14.661], [-5.614, -5.813, -14.589], [-8.797, -7.346, -14.439], [-2.919, -1.345, -14.276], [-4.035, -9.93, -14.264], [-7.843, -5.628, -14.281], [-5.892, -11.678, -14.176], [-5.906, -3.929, -14.056], [-7.617, -10.602, -13.997], [-9.922, -11.216, -13.924], [-1.689, -4.74, -13.843], [-3.8, -5.112, -13.735], [-10.27, -9.266, -13.689], [-4.494, -7.465, -13.566], [-6.36, -1.515, -13.473], [-8.223, -3.41, -13.337], [-6.211, -9.483, -13.11], [-10.046, -6.621, -13.102], [-4.093, -2.554, -12.923], [-3.896, -0.144, -12.813], [-11.947, -11.847, -12.546], [-7.812, -7.52, -12.518], [-1.822, -1.573, -12.451], [-5.995, -5.816, -12.41], [-8.803, -9.805, -12.345], [-8.221, -5.268, -12.154], [-3.291, -8.957, -12.06], [-2.283, -4.221, -11.9], [-6.004, -11.449, -11.886], [-7.764, -1.929, -11.884], [-4.528, -4.291, -11.839], [-9.804, -11.879, -11.738], [-5.573, -7.941, -11.679], [-9.603, -7.893, -11.287], [-2.059, -2.432, -10.003], [-6.061, -1.922, -9.883], [-6.01, -9.867, -9.864], [-5.969, -5.932, -9.844], [-2.027, -5.734, -9.83], [-10.069, -10.056, -9.826], [-4.007, -2.008, -8.371], [-7.997, -5.965, -8.298], [-8.114, -2.018, -8.296], [-8.025, -10.009, -8.314], [-4.035, -10.056, -8.267], [-4.003, -6.022, -8.253], [-4.01, -0.01, -7.028], [-8.017, -7.991, -7.012], [-8.008, -3.979, -6.973], [-0.041, -0.047, -6.982], [-4.028, -3.99, -6.993], [-4.001, -8.033, -6.977], [-10.014, -8.02, -5.698], [-2.012, -4.011, -5.697], [-6.017, -8.026, -5.698], [-6.012, -4.003, -5.677], [-10.036, -12.037, -5.718], [-6.047, -12.036, -5.688], [-10.03, -10.03, -4.14], [-2.006, -6.018, -4.14], [-6.018, -10.03, -4.14], [-6.018, -6.018, -4.14], [-6.018, -2.006, -4.14], [-2.006, -2.006, -4.14], [-8.024, -10.03, -2.588], [-8.024, -6.018, -2.588], [-4.012, -10.03, -2.588], [-4.012, -6.018, -2.588], [-4.012, -2.006, -2.588], [-8.024, -2.006, -2.588], [-8.024, -8.024, -1.294], [-8.024, -4.012, -1.294], [-4.012, -8.024, -1.294], [-4.012, -4.012, -1.294], [-8.024, -12.035, -1.294], [0.0, 0.0, -1.294], [-10.03, -8.024, 0.0], [-2.006, -4.012, 0.0], [-6.018, -8.024, 0.0], [-6.018, -4.012, 0.0], [-10.03, -12.035, 0.0], [-6.018, -12.035, 0.0], [-10.03, -10.03, 1.552], [-2.006, -6.018, 1.552], [-6.018, -10.03, 1.552], [-6.018, -6.018, 1.552], [-6.018, -2.006, 1.552], [-2.006, -2.006, 1.552], [-8.024, -10.03, 3.104], [-8.024, -6.018, 3.104], [-4.012, -10.03, 3.104], [-4.012, -6.018, 3.104], [-4.012, -2.006, 3.104], [-8.024, -2.006, 3.104], [-8.024, -8.024, 4.398], [-8.024, -4.012, 4.398], [-4.012, -8.024, 4.398], [-4.012, -4.012, 4.398], [-8.024, -12.035, 4.398], [0.0, 0.0, 4.398], [-10.034, -7.974, 5.657], [-2.001, -4.048, 5.71], [-6.028, -7.934, 5.685], [-6.012, -4.066, 5.784], [-10.027, -12.096, 5.682], [-6.018, -12.044, 5.669], [-10.084, -10.022, 7.102], [-6.073, -9.981, 7.122], [-1.993, -2.014, 7.213], [-2.039, -6.035, 7.311], [-5.933, -2.03, 7.323], [-6.035, -6.06, 7.455], [-8.087, -10.141, 8.607], [-4.065, -9.866, 8.614], [-8.021, -1.904, 8.801], [-8.139, -6.359, 8.939], [-3.961, -6.114, 8.981], [-3.86, -2.17, 8.948], [-4.1, -11.84, 9.82], [-4.121, 0.002, 9.976], [-8.506, -8.448, 10.198], [-3.803, -8.181, 10.269], [-2.089, -1.469, 10.396], [-3.721, -4.206, 10.389], [-7.771, -2.548, 10.843], [-8.221, -4.97, 10.843], [-6.103, -11.365, 11.24], [-10.099, -11.67, 11.344], [-5.85, -3.514, 11.475], [-6.062, -7.787, 11.554], [-10.165, -9.418, 11.948], [-6.141, -5.582, 12.077], [-3.669, -2.628, 12.233], [-4.06, -11.287, 12.172], [-1.41, -2.404, 12.286], [-2.14, -4.56, 12.323], [-8.092, -10.966, 12.304], [-7.936, -8.474, 12.443], [-5.941, -1.617, 12.493], [-4.085, -8.024, 12.602], [-2.46, -6.658, 12.838], [-5.847, -9.837, 12.931], [-7.677, -3.752, 12.944], [-2.291, -0.466, 13.092], [-8.362, -6.132, 13.072], [-4.396, -0.706, 13.34], [-4.211, -5.632, 13.574], [-10.118, -11.547, 13.62], [-8.052, -1.315, 13.659], [-9.107, -9.851, 13.712], [-6.19, -7.322, 13.738], [-3.378, -3.882, 13.846], [-5.466, -3.67, 13.974], [-6.592, -5.425, 14.046], [-4.652, -11.526, 14.126], [-3.584, -9.793, 14.187], [-9.654, -8.033, 14.209], [-3.627, -2.001, 14.526], [-1.558, -3.155, 14.464], [-5.21, -8.775, 14.59], [-7.521, -9.178, 14.703], [-7.118, -2.753, 14.66], [-7.968, -11.556, 14.935], [-2.05, -5.544, 14.906], [-5.834, -1.338, 15.097], [-3.872, -7.42, 15.105], [-5.695, -10.475, 15.412], [-7.775, -4.485, 15.299], [-1.785, -0.768, 15.522], [-7.88, -6.837, 15.494], [-9.694, -9.961, 15.681], [-3.696, -3.973, 15.79], [-11.512, -11.771, 15.838], [-5.541, -5.739, 15.772], [-8.044, -2.12, 16.247], [-6.003, -8.094, 16.292], [-2.324, -2.544, 16.265], [-8.364, -8.584, 16.376], [-3.997, -1.584, 16.779], [-10.015, -7.582, 16.634], [-5.941, -3.306, 16.541], [-3.893, -9.341, 16.643], [-7.03, -11.882, 16.75], [-9.074, -5.83, 16.685], [-6.265, -1.449, 17.093], [-4.24, -7.474, 17.093], [-7.378, -10.013, 17.235], [-1.405, -3.975, 17.184], [-9.309, -11.746, 17.183], [-3.307, -5.75, 17.212], [-10.98, -10.771, 17.535], [-4.987, -4.729, 17.464], [-5.279, -11.223, 17.623], [-7.307, -5.186, 17.551], [-1.787, -1.566, 17.987], [-7.776, -7.56, 18.0], [-3.604, -3.415, 18.174], [-9.614, -9.408, 18.102], [-7.466, -0.491, 18.315], [-5.461, -6.478, 18.283], [-7.569, -2.848, 18.49], [-5.572, -8.843, 18.541], [-7.449, -11.96, 18.741], [-9.437, -5.924, 18.681], [-5.276, -1.784, 18.883], [-3.242, -7.777, 18.85], [-5.757, -4.17, 19.219], [-3.746, -10.157, 19.256], [-8.057, -4.587, 19.31], [-6.088, -10.598, 19.313], [-1.694, -3.574, 19.64], [-7.759, -9.636, 19.676], [-3.635, -5.336, 19.646], [-9.677, -11.354, 19.632], [-0.722, -1.85, 19.71], [-6.798, -7.909, 19.766], [-4.063, -3.475, 20.138], [-10.019, -9.487, 20.094], [-5.138, -12.029, 20.197], [-7.12, -6.027, 20.208], [-3.066, -1.752, 20.21], [-9.054, -7.754, 20.148], [-4.718, -0.748, 20.523], [-2.693, -6.769, 20.519], [-7.031, -1.19, 20.588], [-5.031, -7.209, 20.542], [-7.491, -3.559, 20.988], [-5.548, -9.59, 20.999], [-9.344, -5.4, 21.06], [-7.358, -11.442, 21.162], [-5.212, -2.475, 21.394], [-3.222, -8.526, 21.281], [-5.33, -4.812, 21.501], [-11.365, -10.895, 21.517], [-1.169, -1.937, 21.675], [-7.218, -7.952, 21.763], [-2.976, -3.78, 21.877], [-9.004, -9.823, 21.869]]}}, {"contact_face": "(101)", "contact_strains_percent": [-3.3, -5.7], "area_angstrom2": 80.5, "formula": "Al20B24In20Ni86P45", "electron_barrier_eV": 1.16, "hole_barrier_eV": 1.07, "interface_energy_J_per_m2": 0.54, "rough_electron_barriers_at_the_semiconductors_upper_and_lower_faces_from_the_field_in_its_middle_eV": [1.09, 1.24], "k_mesh": [4, 4, 1], "largest_force_eV_per_angstrom": 0.059, "relaxation_settled": true, "thickest_mixed_layer_angstrom": 1.8, "contact_atoms": 110, "contact_atoms_over_3.6_angstrom_from_the_semiconductors": 54, "structure_from_the_learned_potential": {"lattice_angstrom": [[4.012, 8.024, 0.0], [-8.024, 4.012, 0.0], [1.877, -2.878, 35.726]], "species": ["B", "B", "B", "B", "Ni", "Ni", "Ni", "Ni", "Ni", "Ni", "Ni", "B", "B", "Ni", "B", "B", "Ni", "Ni", "Ni", "Ni", "Ni", "Ni", "Ni", "Ni", "Ni", "Ni", "P", "P", "Ni", "Ni", "Ni", "Ni", "P", "P", "P", "In", "In", "In", "In", "In", "P", "P", "P", "P", "P", "Al", "Al", "Al", "Al", "Al", "P", "P", "P", "P", "P", "In", "In", "In", "In", "In", "P", "P", "P", "P", "P", "Al", "Al", "Al", "Al", "Al", "P", "P", "P", "P", "P", "In", "In", "In", "In", "In", "P", "P", "P", "P", "P", "Al", "Al", "Al", "Al", "Al", "P", "P", "P", "P", "P", "In", "In", "In", "In", "In", "P", "P", "P", "P", "P", "Al", "Al", "Ni", "Al", "Al", "Al", "Ni", "P", "P", "P", "P", "Ni", "Ni", "Ni", "Ni", "P", "Ni", "Ni", "Ni", "Ni", "Ni", "Ni", "Ni", "Ni", "Ni", "Ni", "B", "B", "Ni", "B", "Ni", "B", "Ni", "Ni", "Ni", "Ni", "Ni", "Ni", "B", "B", "B", "B", "Ni", "Ni", "Ni", "Ni", "Ni", "Ni", "Ni", "Ni", "Ni", "Ni", "Ni", "Ni", "Ni", "Ni", "Ni", "Ni", "B", "B", "B", "B", "Ni", "Ni", "Ni", "Ni", "Ni", "Ni", "Ni", "Ni", "B", "B", "B", "B", "Ni", "Ni", "Ni", "Ni", "Ni", "Ni", "Ni", "Ni", "Ni", "Ni", "Ni", "Ni", "Ni", "Ni", "Ni", "Ni"], "cartesian_positions_angstrom": [[3.888, 8.034, -15.194], [-2.153, 6.034, -15.101], [-3.24, 9.273, -14.769], [-1.248, 3.338, -14.716], [-6.593, 5.451, -14.737], [1.718, 8.195, -14.618], [-4.271, 6.252, -14.666], [-0.641, 7.434, -14.589], [3.155, 6.374, -14.366], [-2.564, 11.165, -14.285], [-2.899, 4.394, -14.262], [-5.919, 7.268, -14.249], [0.094, 9.287, -14.244], [-0.62, 5.13, -14.16], [-5.069, 4.506, -13.939], [0.959, 6.567, -13.723], [-2.144, 2.173, -13.33], [0.139, 2.884, -13.29], [-1.895, 9.027, -13.198], [-4.131, 8.293, -13.244], [1.599, 4.783, -13.171], [-0.179, 0.515, -13.105], [-4.387, 2.828, -13.151], [-2.476, 6.484, -12.928], [-5.554, 6.226, -12.54], [0.383, 8.376, -12.489], [-3.583, 10.407, -12.424], [-3.856, 4.804, -12.236], [2.325, 6.856, -12.124], [-0.068, 6.09, -11.904], [-6.086, 3.928, -11.878], [-1.723, 4.177, -11.82], [-1.716, 0.943, -11.635], [0.53, 3.966, -11.472], [-1.471, 7.812, -11.427], [-6.168, 5.764, -10.014], [-1.941, 10.219, -9.986], [1.886, 6.052, -9.817], [-1.97, 5.737, -9.766], [-1.962, 2.586, -9.712], [-4.098, 6.017, -8.394], [-3.996, 9.994, -8.379], [-4.026, 2.044, -8.304], [0.04, 2.015, -8.229], [-0.004, 6.012, -8.149], [-3.999, 8.007, -7.064], [-4.033, 11.999, -7.025], [-4.048, 4.05, -7.008], [-0.001, 8.067, -6.974], [0.056, 3.99, -6.908], [-6.043, 4.01, -5.7], [2.074, 4.011, -5.675], [2.008, 8.024, -5.695], [-2.018, 4.011, -5.701], [-2.019, 8.031, -5.709], [-2.006, 10.03, -4.14], [-6.018, 6.018, -4.14], [2.006, 6.018, -4.14], [-2.006, 2.006, -4.14], [-2.006, 6.018, -4.14], [0.0, 10.03, -2.588], [-4.012, 6.018, -2.588], [-4.012, 10.03, -2.588], [0.0, 2.006, -2.588], [0.0, 6.018, -2.588], [-4.012, 4.012, -1.294], [-4.012, 8.024, -1.294], [0.0, 0.0, -1.294], [0.0, 4.012, -1.294], [0.0, 8.024, -1.294], [-6.018, 4.012, 0.0], [2.006, 4.012, 0.0], [2.006, 8.024, 0.0], [-2.006, 4.012, 0.0], [-2.006, 8.024, 0.0], [-2.006, 10.03, 1.552], [-6.018, 6.018, 1.552], [2.006, 6.018, 1.552], [-2.006, 2.006, 1.552], [-2.006, 6.018, 1.552], [0.0, 10.03, 3.104], [-4.012, 6.018, 3.104], [-4.012, 10.03, 3.104], [0.0, 2.006, 3.104], [0.0, 6.018, 3.104], [-4.012, 4.012, 4.398], [-4.012, 8.024, 4.398], [0.0, 0.0, 4.398], [0.0, 4.012, 4.398], [0.0, 8.024, 4.398], [-6.026, 3.962, 5.695], [2.015, 4.052, 5.704], [1.996, 7.954, 5.686], [-2.005, 4.004, 5.676], [-1.996, 8.067, 5.722], [-2.08, 1.956, 7.165], [-5.98, 6.011, 7.172], [-1.914, 6.022, 7.212], [2.036, 6.012, 7.358], [-2.113, 10.041, 7.363], [-0.034, 1.848, 8.581], [-3.945, 6.153, 8.665], [-4.048, 2.097, 8.779], [0.032, 5.877, 8.906], [-4.07, 10.072, 9.139], [-3.694, 4.149, 9.906], [-0.154, 3.744, 9.964], [1.939, 5.222, 10.3], [-0.106, 0.244, 10.355], [-3.911, 7.896, 10.391], [-0.169, 8.866, 10.815], [-0.246, 6.428, 10.99], [-5.904, 4.705, 11.168], [-6.173, 7.146, 11.221], [-1.87, 1.884, 11.273], [-2.428, 6.146, 11.433], [-4.0, 10.109, 11.494], [-1.772, 4.045, 11.658], [-1.469, 10.617, 11.867], [-4.02, 4.577, 12.146], [1.804, 6.442, 12.128], [-2.14, 8.312, 12.178], [-0.019, 2.583, 12.348], [-5.303, 8.361, 12.77], [-7.207, 3.986, 12.817], [-3.329, 2.219, 12.845], [2.56, 8.506, 12.898], [0.254, 7.813, 13.033], [-5.826, 5.907, 13.098], [-3.554, 6.65, 13.246], [-1.224, 5.944, 13.22], [-2.749, 10.128, 13.315], [-0.66, 4.151, 13.646], [-4.764, 10.436, 13.943], [0.31, 1.46, 14.025], [0.977, 5.625, 14.021], [-1.801, 7.554, 14.154], [-5.099, 3.632, 14.112], [-2.75, 4.344, 14.168], [-1.11, 9.36, 14.314], [-1.377, 2.461, 14.403], [-3.415, 8.633, 14.462], [0.94, 3.34, 14.494], [-4.413, 5.412, 14.532], [1.635, 7.49, 14.531], [-5.488, 8.776, 14.932], [-3.522, 2.705, 14.893], [-6.378, 5.103, 15.441], [-0.33, 7.098, 15.394], [-0.632, 0.328, 15.358], [-2.609, 6.314, 15.498], [1.064, 9.003, 15.534], [-4.906, 6.997, 15.523], [-2.871, 10.764, 15.609], [-0.787, 4.743, 15.653], [-4.163, 4.678, 16.404], [1.897, 6.659, 16.349], [-0.065, 2.416, 16.528], [-2.046, 8.447, 16.465], [-0.643, 10.363, 16.543], [1.421, 4.309, 16.637], [-2.358, 3.082, 16.565], [-4.353, 9.073, 16.641], [-7.52, 4.668, 17.098], [-1.451, 6.719, 17.127], [-2.61, 9.999, 17.475], [-0.555, 3.987, 17.537], [-3.596, 6.885, 17.646], [-1.599, 0.846, 17.587], [-5.905, 6.108, 17.627], [0.112, 8.108, 17.593], [-5.94, 3.797, 17.894], [0.124, 5.812, 17.893], [-4.223, 11.049, 17.919], [-2.192, 5.045, 17.866], [-5.229, 7.919, 18.056], [-3.239, 1.919, 17.928], [-4.337, 5.243, 18.437], [1.675, 7.239, 18.433], [0.837, 3.565, 18.933], [-1.198, 9.617, 18.837], [-1.444, 2.806, 18.89], [-3.46, 8.84, 18.929], [-3.74, 3.477, 18.952], [2.269, 5.479, 19.039], [0.341, 1.225, 19.167], [-1.642, 7.263, 19.164], [-4.992, 7.153, 19.934], [1.046, 9.137, 19.782], [-0.874, 4.881, 19.911], [-2.896, 10.929, 19.999], [-5.457, 4.807, 20.108], [0.565, 6.768, 20.138], [-3.165, 5.535, 20.1], [2.838, 7.572, 20.11]]}, "structure_relaxed_in_r2scan": {"lattice_angstrom": [[4.012, 8.024, 0.0], [-8.024, 4.012, 0.0], [1.858, -2.835, 35.721]], "species": ["B", "B", "B", "B", "Ni", "Ni", "Ni", "Ni", "Ni", "Ni", "Ni", "B", "B", "Ni", "B", "B", "Ni", "Ni", "Ni", "Ni", "Ni", "Ni", "Ni", "Ni", "Ni", "Ni", "P", "P", "Ni", "Ni", "Ni", "Ni", "P", "P", "P", "In", "In", "In", "In", "In", "P", "P", "P", "P", "P", "Al", "Al", "Al", "Al", "Al", "P", "P", "P", "P", "P", "In", "In", "In", "In", "In", "P", "P", "P", "P", "P", "Al", "Al", "Al", "Al", "Al", "P", "P", "P", "P", "P", "In", "In", "In", "In", "In", "P", "P", "P", "P", "P", "Al", "Al", "Al", "Al", "Al", "P", "P", "P", "P", "P", "In", "In", "In", "In", "In", "P", "P", "P", "P", "P", "Al", "Al", "Ni", "Al", "Al", "Al", "Ni", "P", "P", "P", "P", "Ni", "Ni", "Ni", "Ni", "P", "Ni", "Ni", "Ni", "Ni", "Ni", "Ni", "Ni", "Ni", "Ni", "Ni", "B", "B", "Ni", "B", "Ni", "B", "Ni", "Ni", "Ni", "Ni", "Ni", "Ni", "B", "B", "B", "B", "Ni", "Ni", "Ni", "Ni", "Ni", "Ni", "Ni", "Ni", "Ni", "Ni", "Ni", "Ni", "Ni", "Ni", "Ni", "Ni", "B", "B", "B", "B", "Ni", "Ni", "Ni", "Ni", "Ni", "Ni", "Ni", "Ni", "B", "B", "B", "B", "Ni", "Ni", "Ni", "Ni", "Ni", "Ni", "Ni", "Ni", "Ni", "Ni", "Ni", "Ni", "Ni", "Ni", "Ni", "Ni"], "cartesian_positions_angstrom": [[3.893, 8.028, -15.181], [-2.149, 6.022, -15.095], [-3.233, 9.255, -14.757], [-1.235, 3.31, -14.704], [-6.587, 5.45, -14.703], [1.72, 8.198, -14.611], [-4.26, 6.235, -14.644], [-0.634, 7.43, -14.599], [3.155, 6.364, -14.392], [-2.557, 11.15, -14.296], [-2.883, 4.368, -14.268], [-5.903, 7.274, -14.225], [0.076, 9.308, -14.224], [-0.608, 5.119, -14.188], [-5.075, 4.506, -13.905], [0.95, 6.573, -13.708], [-2.139, 2.158, -13.322], [0.156, 2.889, -13.29], [-1.873, 9.028, -13.224], [-4.138, 8.272, -13.258], [1.588, 4.789, -13.15], [-0.2, 0.497, -13.114], [-4.372, 2.857, -13.087], [-2.434, 6.491, -12.936], [-5.544, 6.211, -12.517], [0.388, 8.353, -12.506], [-3.585, 10.372, -12.44], [-3.817, 4.853, -12.229], [2.323, 6.849, -12.127], [-0.083, 6.08, -11.896], [-6.131, 3.938, -11.878], [-1.724, 4.15, -11.784], [-1.722, 0.926, -11.61], [0.515, 3.957, -11.435], [-1.468, 7.841, -11.419], [-6.163, 5.752, -9.997], [-1.948, 10.209, -9.992], [1.875, 6.018, -9.827], [-1.985, 5.756, -9.786], [-1.956, 2.563, -9.698], [-4.099, 6.03, -8.393], [-4.007, 9.995, -8.392], [-4.028, 2.059, -8.307], [0.037, 2.01, -8.222], [-0.024, 6.017, -8.163], [-4.004, 8.018, -7.057], [-4.043, 11.99, -7.019], [-4.053, 4.056, -7.008], [-0.01, 8.074, -6.978], [0.052, 3.997, -6.91], [-6.048, 4.01, -5.699], [2.064, 4.013, -5.672], [1.997, 8.023, -5.694], [-2.023, 4.013, -5.702], [-2.024, 8.031, -5.706], [-2.006, 10.03, -4.14], [-6.018, 6.018, -4.14], [2.006, 6.018, -4.14], [-2.006, 2.006, -4.14], [-2.006, 6.018, -4.14], [0.0, 10.03, -2.588], [-4.012, 6.018, -2.588], [-4.012, 10.03, -2.588], [0.0, 2.006, -2.588], [0.0, 6.018, -2.588], [-4.012, 4.012, -1.294], [-4.012, 8.024, -1.294], [0.0, 0.0, -1.294], [0.0, 4.012, -1.294], [0.0, 8.024, -1.294], [-6.018, 4.012, 0.0], [2.006, 4.012, 0.0], [2.006, 8.024, 0.0], [-2.006, 4.012, 0.0], [-2.006, 8.024, 0.0], [-2.006, 10.03, 1.552], [-6.018, 6.018, 1.552], [2.006, 6.018, 1.552], [-2.006, 2.006, 1.552], [-2.006, 6.018, 1.552], [0.0, 10.03, 3.104], [-4.012, 6.018, 3.104], [-4.012, 10.03, 3.104], [0.0, 2.006, 3.104], [0.0, 6.018, 3.104], [-4.012, 4.012, 4.398], [-4.012, 8.024, 4.398], [0.0, 0.0, 4.398], [0.0, 4.012, 4.398], [0.0, 8.024, 4.398], [-6.028, 3.975, 5.693], [2.014, 4.05, 5.703], [1.997, 7.955, 5.68], [-2.004, 4.012, 5.684], [-2.0, 8.072, 5.724], [-2.078, 1.953, 7.161], [-5.981, 6.016, 7.18], [-1.922, 6.031, 7.221], [2.042, 6.011, 7.343], [-2.124, 10.056, 7.354], [-0.036, 1.842, 8.605], [-3.946, 6.148, 8.7], [-4.055, 2.101, 8.768], [0.05, 5.874, 8.914], [-4.086, 10.072, 9.136], [-3.685, 4.127, 9.913], [-0.172, 3.744, 9.97], [1.939, 5.19, 10.303], [-0.098, 0.223, 10.356], [-3.888, 7.91, 10.387], [-0.157, 8.868, 10.797], [-0.225, 6.46, 10.988], [-5.897, 4.761, 11.149], [-6.195, 7.143, 11.241], [-1.895, 1.856, 11.271], [-2.4, 6.132, 11.433], [-4.011, 10.083, 11.514], [-1.784, 4.014, 11.678], [-1.474, 10.623, 11.86], [-4.033, 4.557, 12.15], [1.801, 6.42, 12.145], [-2.125, 8.303, 12.16], [-0.028, 2.556, 12.341], [-5.298, 8.339, 12.804], [-7.2, 3.977, 12.787], [-3.328, 2.2, 12.868], [2.573, 8.494, 12.906], [0.251, 7.798, 13.056], [-5.825, 5.889, 13.116], [-3.536, 6.631, 13.257], [-1.203, 5.919, 13.212], [-2.742, 10.119, 13.319], [-0.642, 4.129, 13.632], [-4.755, 10.43, 13.962], [0.303, 1.439, 14.023], [0.995, 5.626, 14.075], [-1.774, 7.548, 14.128], [-5.109, 3.635, 14.121], [-2.755, 4.352, 14.178], [-1.104, 9.362, 14.325], [-1.392, 2.455, 14.397], [-3.396, 8.617, 14.46], [0.952, 3.324, 14.484], [-4.412, 5.417, 14.538], [1.639, 7.504, 14.528], [-5.472, 8.761, 14.938], [-3.529, 2.711, 14.91], [-6.379, 5.103, 15.457], [-0.327, 7.098, 15.412], [-0.634, 0.328, 15.372], [-2.6, 6.323, 15.504], [1.064, 9.002, 15.56], [-4.894, 6.99, 15.554], [-2.871, 10.767, 15.604], [-0.785, 4.745, 15.636], [-4.162, 4.66, 16.394], [1.906, 6.653, 16.348], [-0.064, 2.418, 16.513], [-2.039, 8.45, 16.464], [-0.638, 10.349, 16.563], [1.421, 4.305, 16.628], [-2.35, 3.08, 16.567], [-4.34, 9.07, 16.636], [-7.517, 4.68, 17.113], [-1.454, 6.721, 17.127], [-2.595, 9.998, 17.484], [-0.558, 3.986, 17.526], [-3.596, 6.891, 17.669], [-1.597, 0.856, 17.607], [-5.912, 6.119, 17.65], [0.114, 8.116, 17.621], [-5.936, 3.803, 17.876], [0.121, 5.812, 17.871], [-4.22, 11.05, 17.9], [-2.198, 5.046, 17.85], [-5.232, 7.934, 18.044], [-3.234, 1.929, 17.944], [-4.338, 5.232, 18.414], [1.689, 7.229, 18.398], [0.827, 3.59, 18.928], [-1.191, 9.623, 18.864], [-1.446, 2.824, 18.893], [-3.465, 8.86, 18.932], [-3.74, 3.483, 18.975], [2.268, 5.489, 19.046], [0.334, 1.248, 19.165], [-1.65, 7.278, 19.158], [-5.004, 7.176, 19.942], [1.048, 9.17, 19.823], [-0.893, 4.909, 19.902], [-2.899, 10.958, 19.978], [-5.459, 4.828, 20.096], [0.557, 6.802, 20.101], [-3.179, 5.565, 20.082], [2.834, 7.589, 20.1]]}}], "notes_on_the_results": {"notes": ["in cells 1 and 2 the two interfaces together are rich in the semiconductor's anions, as the search could choose among a face's endings and add atoms; a real contact with fewer to draw on could have another barrier", "in all of its cells the two crystals have mixed, so the interface isn't abrupt: the barrier there is that of the mixed layer found, and not of the contact's own crystal and face, and the interface energy includes the heat of that reaction, as far as this thin cell and short search let it go", "the search could add or remove atoms at the chemical potentials given, as if from a reservoir, and the interface energy includes what that gained; had the two crystals been their only source, with pure elements left over or the alloy's proportions shifted, the same cells would give 0.95 J/m², or less if those elements reacted in turn", "along (001) this ordered alloy is a stack of pure planes, and the search tried only three of each face's four endings, so which parent compound's layer meets the contact, and a surplus of up to a plane, may come from that limit or from only a slight preference"]}, "run_times": ["structure search with the learned potential PET-MAD, 2 runs (195 to 246 atoms): 879 to 1,227 s each on 16 vCPUs (AMD EPYC, Intel Xeon).", "r²SCAN relaxation in our DFT code, 2 runs (195 to 246 atoms): 363 to 398 s each on 16 vCPUs (Intel Xeon).", "r²SCAN single point in our DFT code (246 atoms): 1,567 s on 60 vCPUs (AMD EPYC).", "r²SCAN single point in our DFT code (195 atoms): 326 s on 60 vCPUs (AMD EPYC)."]}